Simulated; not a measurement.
{"formula": "YPd5Al7", "space_group": "Imm2", "property": "orbital make-up of the electronic states", "method": {"name": "r²SCAN, with Löwdin's projections of the states", "program": "our DFT code", "known_error": "In our tests on 61 crystals, our DFT code and VASP agreed within 0.05 eV on a centre and 1 point on a share nine times in ten, but another choice of orbitals often changes a share by 10 to 60% of itself, and typically moves a centre by 0.1 eV, or by 0.3 for an early metal's d and 0.7 for a metal's p."}, "notes": ["Our DFT code projects the states on free atoms' orbitals, made orthogonal by Löwdin's method, and our own script averages over energy, so counts and shares are approximate.", "A shell's centre is the mean energy of the middle 80% of its filled states, over all its element's atoms, and its marks are the means around their 10% and 90% points. Its count includes its share of the bonds, so a formally empty shell has one too.", "Energies are from the Fermi level, and states are counted down to −12 eV, or −17 for Y 4d and Al 3p. A shell may have gaps between its marks, so its centre is a mean and needn't be a level. Weight in a distant band can pull a mark far out, and the centre too.", "Densities of states are of both spins, and are converged to about 5%, except beside narrow peaks and in dips. Those at the Fermi level are averaged over about 0.1 eV, so beside a steep edge they take in its tail.", "The rest of the states lies in shells that aren't named, such as most elements' outer s, or in no orbital, as between the atoms. Most metals' empty p shells aren't projected on, so their neighbours' counts and shares take in part of that weight.", "The d shell of Y is wide enough to take in part of the neighbours' states, so its weight in the filled states and at the Fermi level can be too high."], "values": {"filled_shells": {"Y 4d": {"electrons_per_atom": 2.1, "centre_eV": -2.44, "lower_mark_eV": -6.2, "upper_mark_eV": -0.3}, "Pd 4d": {"electrons_per_atom": 9.3, "centre_eV": -3.86, "lower_mark_eV": -5.7, "upper_mark_eV": -2.0}, "Al 3p": {"electrons_per_atom": 2.2, "centre_eV": -3.62, "lower_mark_eV": -7.5, "upper_mark_eV": -0.6}}, "states_at_the_fermi_level_per_eV_per_atom": 0.33, "mean_states_per_eV_per_atom_in_ranges_from_the_fermi_level": {"−1.5 to 0 eV": 0.42, "−0.3 to 0 eV": 0.4, "0 to 0.3 eV": 0.29, "0 to 1.5 eV": 0.3}, "shares_at_the_fermi_level_percent": {"Al 3p": 46, "Pd 4d": 28, "Y 4d": 15, "the rest": 11}, "states_at_the_fermi_level_per_eV_per_atom_of_its_element": {"Y 4d": 0.64, "Pd 4d": 0.24, "Al 3p": 0.28}}, "structure": {"cell": {"a": 5.347, "b": 9.024, "c": 8.661}, "sites": [["Y", "2a", 0, 0, 0], ["Pd", "2b", 0, 0.5, 0.2824], ["Pd", "8e", 0.2486, 0.2675, 0.749], ["Al", "2a", 0, 0, 0.3564], ["Al", "2a", 0, 0, 0.6581], ["Al", "2b", 0, 0.5, 0.731], ["Al", "4d", 0, 0.2888, 0.4924], ["Al", "4d", 0, 0.3491, 0.0171]], "relaxed_in": "r²SCAN", "starting_structure": "a calculated one from the Alexandria database"}, "ground_state": {"method": "r²SCAN", "program": "our DFT code", "energy_above_hull_meV_per_atom": 104, "magnetic_order": "none"}, "notes_on_the_results": {"notes": ["Within 1.5 eV of the Fermi level the density of states, per eV and atom and averaged over about 0.1 eV, is highest (0.48) at −0.85 eV. Within 1.5 eV of the Fermi level it is lowest (0.25) at +1.45 eV."]}, "run_times": {"this_property": ["Our DFT code, r²SCAN single point with density of states (13 atoms, 8×8×8 k-mesh, 14×14×14 k-mesh for the density of states): 78 s on 16 vCPUs (AMD EPYC)."]}}